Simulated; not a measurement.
{"material": "CdS/In₀.₁₈₇₅Al₀.₀₆₂₅Ga₀.₇₅As₀.₇₅Sb₀.₂₅ on InP(110)", "family": "junctions between semiconductors of different families", "design": {"substrate": "InP", "face": "110", "first": "CdS", "second": "In0.1875Al0.0625Ga0.75As0.75Sb0.25"}, "method": "VASP, version 6.6.1. Each layer is strained to the substrate's lattice and relaxed in r²SCAN+rVV10, an alloy as one quasirandom cell of 32 atoms. Its band edges are HSE06's, plus the shift that spin–orbit coupling gives the valence edge at Γ in r²SCAN. An alloy's conduction edge is the centre of its lowest valley, by our own unfolding of the cell's states. A cubic alloy's valence edge comes from the centre of its cell's three top levels, which our own code splits again by the standard three-band formula, with the parent crystals' calculated splitting under that strain and the cell's own strength of spin–orbit coupling. A superlattice of the two, of 24 to 128 atoms and relaxed in r²SCAN, lines them up by the electrostatic potential at its inner atoms. Our own optimiser moves the atoms, and a step whose electrons don't converge is discarded and repeated with another algorithm.", "check_against_measurements": {"summary": "Against 14 measured junctions between families, the barrier for holes missed by 0.38 eV on average and by up to 0.75. Ten have germanium or its tin alloy as one side, six of them from one laboratory, and all ten steps came out too large in size. Only two join a III–V to a II–VI, and both came out about 0.2 eV too small. The other two, with silicon and copper chloride, came out 0.6 eV too small, and silicon-rich layers were left out of these rules after that was seen. Ten were measured on (001), where the offset depends on the interface's make-up, and all were calculated on (110). Barriers for electrons missed by 0.34 on average, their changes were no better than predicting none, and the gaps weren't scored.", "properties": {"barrier for holes": {"bar": "missed, with values 0.38 eV off on average against a bar of 0.34, though its error in a change is 0.17 where predicting no change has 0.49", "least_change_taken_as_resolved": "0.65 eV"}}, "failed": {"barrier for electrons": "an error in a change of 0.34 eV, against a bar of 0.17 and 0.33 for predicting no change"}}, "no_result": "The superlattice's relaxation did not settle.", "run_times": ["r²SCAN+rVV10 relaxation of a strained layer in VASP, 2 runs (4 to 32 atoms): 118 to 2,830 s each on 16 vCPUs (AMD EPYC).", "r²SCAN and HSE06 levels of a strained layer in VASP, 2 runs (4 to 32 atoms): 110 to 2,308 s each on 16 vCPUs (AMD EPYC).", "r²SCAN levels of a strained layer, without and with spin–orbit coupling, in VASP, 2 runs (4 to 32 atoms): 64 to 750 s each on 16 vCPUs (AMD EPYC).", "r²SCAN relaxation of the superlattice in VASP, 3 runs (128 atoms): 4,809 to 6,302 s each on 60 vCPUs (AMD EPYC)."]}